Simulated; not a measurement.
{"formula": "NH4NaS", "space_group": "R-3m", "property": "band gap", "method": {"name": "HSE06, without phonons or spin–orbit coupling, but for the values that name the coupling", "program": "dft", "known_error": "In our tests on crystals other than halides to which it gave 4 to 6 eV, HSE06 missed 14 measured band gaps by 0.4 eV on average, nearly always too narrow, and 28 edges of absorption by as much, either way."}, "notes": ["Coordinates of k are in the reciprocal axes of the conventional cell."], "values": {"band_gap_eV": 4.12, "gap_type": "indirect", "valence_top_at": "zone-boundary point k = (0.5, 0, 0.5)", "conduction_bottom_at": "Γ", "least_direct_gap_eV": 4.32, "least_direct_gap_at": "Γ", "band_gap_with_spin_orbit_eV": 4.12}, "structure": {"cell": {"a": 4.876, "c": 25.056}, "sites": [["Na", "6c", 0, 0, 0.127], ["N", "6c", 0, 0, 0.3709], ["H", "6c", 0, 0, 0.3293], ["H", "18h", 0.1157, 0.8843, 0.3867], ["S", "6c", 0, 0, 0.2375]], "relaxed_in": "r²SCAN+rVV10", "starting_structure": "a calculated one from the Alexandria database"}, "ground_state": {"method": "r²SCAN+rVV10", "program": "dft", "energy_above_hull_meV_per_atom": 17, "band_gap_eV": 3.38, "magnetic_order": "none"}, "notes_on_the_results": {"notes": ["Spin–orbit coupling doesn't change the gap in r²SCAN on this structure, and so is taken not to change HSE06's."]}, "run_times": {"this_property": ["HSE06 single point (14 atoms, 32 k-points): 5 s on 16 vCPUs (Intel Xeon).", "r²SCAN single point, 2 runs (14 atoms): 8 s (64 k-points) and 9 s (256 k-points) on 4 vCPUs (Intel Xeon).", "r²SCAN single point with band energies, 2 runs (14 atoms, 64 k-points): 5 s (bands at 21 k-points) and 13 s (bands at 56 k-points) on 4 vCPUs (Intel Xeon).", "r²SCAN+SOC single point with band energies (14 atoms, 64 k-points, with a search for the band edges over many further k-points): 14 s on 16 vCPUs (Intel Xeon).", "Together these used 7.4 vCPU-minutes.", "Of these, the runs added for a study of the band edges with spin–orbit coupling (methods run: r²SCAN, r²SCAN+SOC) used 6.1 vCPU-minutes.", "A calculation may also rest on runs that weren't added for it."]}}